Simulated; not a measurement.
{"formula": "BaZnO2", "space_group": "P3_121", "property": "large polarons", "method": {"name": "r²SCAN, by Fröhlich's model and Feynman's solution of it, from the band masses, the Born charges and the vibrations at Γ", "program": "dft", "known_error": "In our tests on six simple semiconductors and halides, the electrons' coupling lay within 20% of the value that follows from measurements in five (listed by Devreese, arXiv:cond-mat/0004497) and was half of it in CuCl (whose measured phonon we took from memory), and holes, edges of d or f bands and compounds of Pb, Bi or Po weren't tested."}, "notes": ["Masses are in electron masses, at the polar phonons' energy from each band edge, and α is the Fröhlich coupling. The model leaves out short-range forces, which can trap a carrier whatever its α.", "Here k is in the reciprocal vectors of the cell that is given.", "The remaining notes are on the crystal's structure and ground state.", "The gap in r²SCAN is typically 20 to 30% too narrow, by our tests."], "caution": "Some of these results are doubtful; see the notes after them.", "values": {"electron_frohlich_coupling": 1.93, "electron_polaron_binding_meV": 100, "electron_polaron_mass_m_e": 0.58, "hole_frohlich_coupling": 5.39, "hole_polaron_binding_meV": 296, "hole_polaron_mass_m_e": 17, "mean_longitudinal_polar_phonon_meV": 51}, "structure": {"cell": {"a": 5.881, "c": 6.729}, "sites": [["Ba", "3a", 0.346, 0, "1/3"], ["Zn", "3b", 0.4162, 0, "5/6"], ["O", "6c", 0.1272, 0.7036, 0.9593]], "relaxed_in": "r²SCAN", "starting_structure": "a measured one from the Crystallography Open Database"}, "ground_state": {"method": "r²SCAN", "program": "dft", "energy_above_hull_meV_per_atom": 0, "magnetic_order": "none"}, "notes_on_the_results": {"notes": ["ε∞ is 3.88 and ε₀ is 13.6, and 1/ε∞ − 1/ε₀, as a mean over directions, is 0.184. The longitudinal polar modes that screen most lie between 40 and 73 meV.", "Electrons, at Γ: the conductivity mass is 0.40, and α uses ⟨√m⟩² = 0.39. Summed over the polar modes, α is 1.93, and with a mean phonon of 51 meV the length √(ħ/2mω) is 13.8 Å. The polaron is bound by 100 meV, and its mass is 0.58.", "Holes, at a point near k = (0.01, 0, 0.15): the conductivity mass is 3.7, and α uses ⟨√m⟩² = 3.1. Summed over the polar modes, α is 5.39, and with a mean phonon of 51 meV the length √(ħ/2mω) is 4.9 Å. The polaron is bound by 296 meV, and its mass is 17. So heavy a carrier, with so short a length, may really be a small polaron, which this model doesn't describe.", "Each band within 0.12 eV of an edge is calculated out to 0.4 Å⁻¹ from it, and interpolated smoothly between the calculated directions. The conductivity mass is from the carriers' mean squared speed in those bands, by Boltzmann's weights. Their kT is set to two fifths of the phonons' energy, so that a parabolic band's current would be carried at that energy.", "For the coupling and the range of masses, a band is taken as a parabola in each direction, which understates α and the polaron's mass where it flattens further out. Where it doesn't reach the phonons' energy, the parabola is fitted where it comes nearest to that, and is rough. In the coupling, a split-off band counts by its Boltzmann factor at 300 K, or is left out if it's over 0.04 eV away and flat in some direction. A polaron's mass is the conductivity mass times the factor that Feynman's whole solution gives for the ellipsoid that best fits its band."]}, "run_times": {"this_property": ["r²SCAN DFPT Γ-point phonons, permittivity and Born charges with their ground state (12 atoms, 100 k-points, 144-point k-mesh for the field's response in a reduced basis): 3.6 min on 16 vCPUs (AMD EPYC).", "r²SCAN single point with band energies, 2 runs (12 atoms, 4×4×4 k-mesh): 8 s (bands at 1 k-point) and 34 s (bands at 56 k-points) on 4 vCPUs (AMD EPYC).", "r²SCAN single point with band energies (12 atoms, 4×4×4 k-mesh, bands at 197 k-points): 27 s on 16 vCPUs (Intel Xeon).", "Together these used 67 vCPU-minutes."]}}